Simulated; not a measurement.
{"formula": "Gd6IrO12", "space_group": "R-3", "property": "Raman spectrum", "method": {"name": "harmonic modes at Γ, from force constants by displacements in r²SCAN, and Raman tensors by perturbation theory in PBEsol, with Placzek's formula for a powder's areas at 532 nm and 300 K, off resonance", "program": "The DFT code, with our own scripts for the modes, their symmetries and their areas", "known_error": "In our tests on 11 magnets with a gap, ten of them with a U, half of 62 measured Raman lines were met within 1.2%, and nine in ten within 3.8%."}, "notes": ["Strongest means of largest area. Widths aren't calculated, and a narrow line may stand taller.", "At third order the DFT code takes a magnet only in a GGA without a U, whose gap is usually far too narrow, and the response may then be several times too large. So the lines' areas, the permittivity and any longitudinal frequency are unsettled, and nothing that rests on them counts as a value.", "Only a few kinds of bond are examined in naming a mode's motion, so it may also stretch others.", "Scattering by magnons is left out.", "The values leave out spin–orbit coupling.", "The remaining notes are on the crystal's structure and ground state.", "With spin–orbit coupling a gap in r²SCAN is usually too narrow, so it needn't be nearer the real one than the gap without.", "The magnetic orders were compared without spin–orbit coupling, which is strong on Ir, and can change which is lowest.", "r²SCAN can choose the wrong magnetic order, or give one to a crystal that really has none."], "caution": "Some of these results are doubtful; see the notes after them.", "values": {"lines_allowed_by_symmetry": 18, "strongest_line_cm-1": null, "strongest_line_percent_of_area": null, "strongest_line_efficiency_1e-9_per_cm_per_sr": null, "total_efficiency_1e-9_per_cm_per_sr": null, "lines": [{"frequency_cm-1": 86, "symmetry": "Eg", "area_percent_of_strongest": null, "kinetic_energy_and_motion": "Gd 95%"}, {"frequency_cm-1": 109, "symmetry": "Ag", "area_percent_of_strongest": null, "kinetic_energy_and_motion": "Gd 97%"}, {"frequency_cm-1": 119, "symmetry": "Eg", "area_percent_of_strongest": null, "kinetic_energy_and_motion": "Gd 97%"}, {"frequency_cm-1": 127, "symmetry": "Ag", "area_percent_of_strongest": null, "kinetic_energy_and_motion": "Gd 97%"}, {"frequency_cm-1": 165, "symmetry": "Ag", "area_percent_of_strongest": null, "kinetic_energy_and_motion": "Gd 86%"}, {"frequency_cm-1": 190, "symmetry": "Eg", "area_percent_of_strongest": null, "kinetic_energy_and_motion": "Gd 55%, O 45%"}, {"frequency_cm-1": 227, "symmetry": "Ag", "area_percent_of_strongest": null, "kinetic_energy_and_motion": "O 84%, Gd 16%; turns IrO₆ groups"}, {"frequency_cm-1": 229, "symmetry": "Eg", "area_percent_of_strongest": null, "kinetic_energy_and_motion": "O 57%, Gd 43%"}, {"frequency_cm-1": 322, "symmetry": "Eg", "area_percent_of_strongest": null, "kinetic_energy_and_motion": "O 96%; stretches Gd–O"}, {"frequency_cm-1": 334, "symmetry": "Ag", "area_percent_of_strongest": null, "kinetic_energy_and_motion": "O 100%; stretches Gd–O"}, {"frequency_cm-1": 361, "symmetry": "Eg", "area_percent_of_strongest": null, "kinetic_energy_and_motion": "O 96%; stretches Gd–O"}, {"frequency_cm-1": 371, "symmetry": "Ag", "area_percent_of_strongest": null, "kinetic_energy_and_motion": "O 100%; bends IrO₆ groups"}, {"frequency_cm-1": 397, "symmetry": "Eg", "area_percent_of_strongest": null, "kinetic_energy_and_motion": "O 99%; bends IrO₆ groups"}, {"frequency_cm-1": 437, "symmetry": "Ag", "area_percent_of_strongest": null, "kinetic_energy_and_motion": "O 99%; stretches Gd–O"}, {"frequency_cm-1": 505, "symmetry": "Ag", "area_percent_of_strongest": null, "kinetic_energy_and_motion": "O 99%; stretches Gd–O"}, {"frequency_cm-1": 541, "symmetry": "Eg", "area_percent_of_strongest": null, "kinetic_energy_and_motion": "O 100%; stretches Ir–O antisymmetrically"}, {"frequency_cm-1": 616, "symmetry": "Eg", "area_percent_of_strongest": null, "kinetic_energy_and_motion": "O 99%; stretches Gd–O"}, {"frequency_cm-1": 696, "symmetry": "Ag", "area_percent_of_strongest": null, "kinetic_energy_and_motion": "O 100%; stretches Ir–O symmetrically"}], "optical_modes_by_where_symmetry_allows_them": {"Raman": "9Ag + 9Eg", "infrared": "9Au + 9Eu"}, "mean_electronic_permittivity_in_PBEsol": null}, "structure": {"cell": {"a": 9.893, "c": 9.455}, "sites": [["Gd", "18f", 0.0447, 0.2558, 0.6452], ["Ir", "3a", 0, 0, 0], ["O", "18f", 0.0345, 0.2247, 0.4019], ["O", "18f", 0.0418, 0.1839, 0.8904]], "relaxed_in": "r²SCAN", "starting_structure": "a guess, made by putting other elements into another crystal's structure, and relaxing or resizing it with learned potentials"}, "ground_state": {"method": "r²SCAN", "program": "dft", "energy_above_hull_meV_per_atom": 0, "magnetic_order": "antiferromagnetic"}, "notes_on_the_results": {"notes": ["By the unsettled areas, the line of largest area, at 696 cm⁻¹ and of symmetry Ag, has an efficiency of 24357 × 10⁻⁹ per cm and steradian, and 63% of the area of all the lines. Together, they have 38937 × 10⁻⁹ per cm and steradian.", "In the vibration at 696 cm⁻¹, with the largest move of an atom taken as 0.1 Å, the first-order changes of length include +0.10 Å for Ir–O (1.95 Å long) and −0.08 to 0.00 Å for Gd–O (2.22 to 2.66 Å long, and changing most at 2.42).", "For the three strongest lines by the unsettled areas, the sites with at least 15% of the kinetic energy are: O2 (100%) in the Ag line at 696 cm⁻¹; Gd (86%) in the Ag line at 165 cm⁻¹; O2 (82%) and Gd (16%) in the Ag line at 227 cm⁻¹. An element's sites are numbered in the structure's order.", "With a least direct gap of only 0.58 eV in PBEsol, the Raman strengths are rough, and in our test a gap of 1.2 eV gave ZnO the wrong strongest line. They grow fast as a gap narrows, so any error in the gap shows in them, and a laser of 2.33 eV that is near the real gap, or above it, gives other strengths, by resonance.", "A separate calculation of its harmonic spectrum, by frozen waves, found no imaginary mode at its own wavevectors.", "The remaining notes are on the crystal's structure and ground state.", "The ground state's band edges weren't searched for again with spin–orbit coupling, so its gap with that may be too wide.", "Without a U, the gap in r²SCAN of a compound with moments on an open d shell can be several times too narrow."]}, "run_times": {"this_property": ["r²SCAN finite-difference Γ-point phonons with their ground state (38 atoms, 50 k-points, spin-polarised): 15 min on 16 vCPUs (AMD EPYC).", "PBEsol single point (38 atoms, 3×3×3 k-mesh, spin-polarised): 22 s on 4 vCPUs (AMD EPYC).", "PBEsol single point (38 atoms, 80 k-points, spin-polarised): 16 s on 16 vCPUs (AMD EPYC).", "PBEsol DFPT Raman tensors and χ⁽²⁾ with their ground state (38 atoms, 3×3×3 k-mesh, 4×4×4 k-mesh for the field's response in a reduced basis, spin-polarised): 49 min on 32 vCPUs (AMD EPYC).", "PBEsol single point with band energies, 2 runs (38 atoms, 80 k-points, spin-polarised): 21 s (bands at 12 k-points) and 38 s (bands at 47 k-points) on 16 vCPUs (AMD EPYC).", "Together these used 30 vCPU-hours."]}}